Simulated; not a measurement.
{"formula": "W2MoTe2S4", "space_group": "P-6m2", "property": "spin–orbit splittings at the band edges", "method": {"name": "r²SCAN with spin–orbit coupling", "program": "dft", "known_error": "In our tests on 11 semiconductors with no atom heavier than tellurium, r²SCAN's split-off energies were typically 5% under the measured ones (in Carrier and Wei, arXiv:cond-mat/0403409), while its gaps are usually too narrow, and its spin splittings have had only one test against measurement (Sakano et al., arXiv:1205.3005)."}, "notes": ["The bands, and so the gap, were made self-consistent with spin–orbit coupling, with no atom moved."], "caution": "The crystal's structure or ground state is in some doubt; see the notes after the results.", "values": {"r²SCAN_gap_without_the_coupling_eV": 0.0, "r²SCAN_gap_with_the_coupling_eV": 0.0}, "structure": {"cell": {"a": 3.275, "c": 20.287}, "sites": [["W", "2g", 0, 0, 0.3333], ["Mo", "1c", "1/3", "2/3", 0], ["Te", "2g", 0, 0, 0.0938], ["S", "2h", "1/3", "2/3", 0.2579], ["S", "2h", "1/3", "2/3", 0.4086]], "relaxed_in": "r²SCAN+rVV10", "starting_structure": "a calculated one from the Alexandria database"}, "ground_state": {"method": "r²SCAN+rVV10", "program": "dft", "energy_above_hull_meV_per_atom": 87, "magnetic_order": "none"}, "notes_on_the_results": {"notes": ["With the coupling any gap is under 0.05 eV in this functional, so there are no band edges to tell of.", "HSE06 with the coupling keeps a gap, of 0.17 eV.", "The remaining notes are on the crystal's structure and ground state.", "In r²SCAN+rVV10, a gap as narrow as this crystal's is often half the real one, or less.", "Spin–orbit coupling takes the ground state's density of states at the Fermi level from 0.00 to 0.03 per eV per atom."]}, "run_times": {"this_property": ["r²SCAN single point, 2 runs (9 atoms): 14 s (98 k-points) and 21 s (242 k-points) on 4 vCPUs (Intel Xeon).", "r²SCAN single point with band energies, 3 runs (9 atoms, 200 k-points): from 16 s (bands at 8 k-points) to 38 s (bands at 80 k-points) on 4 vCPUs (Intel Xeon), summing to 72 s.", "r²SCAN single point with band energies (9 atoms, 200 k-points, bands at 316 k-points): 20 s on 16 vCPUs (Intel Xeon).", "r²SCAN+SOC single point with band energies (9 atoms, 128 k-points, with a search for the band edges over many further k-points): 11 s on 16 vCPUs (AMD EPYC).", "Together these used 15 vCPU-minutes."]}}